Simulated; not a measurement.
{"formula": "MgCdTe2", "space_group": "Pmc2_1", "property": "surface energy and band edges", "of": {"face": "(0 1 0)", "termination": "MgTe, with CdTe at 1.31 Å beneath it as cut"}, "method": {"name": "r²SCAN+rVV10 on a slab, with HSE06 for the band edges that are marked so", "program": "dft", "known_error": "In our tests on ten faces, ionisation energies were on average 0.4 eV off in HSE06 and 0.8 in r²SCAN, and up to 1.1 and 1.7 too low (MgO), and seven faces' affinities 0.3 and 0.4 eV off on average, and up to 0.9 and 1.2; the surface energy is untested."}, "notes": ["The band edges are the crystal's own, and leave out the face's states in the gap.", "The cut breaks 5.8 Mg–Te (2.78 Å) bonds per nm², for the two new faces together.", "The slab is bare and stoichiometric. A learned potential (PET-OMat) chose its cut and starting positions, from which r²SCAN+rVV10 relaxed it, with its middle held. A reconstruction may have been missed.", "The remaining notes are on the crystal's structure and ground state.", "The gap in r²SCAN+rVV10 is typically 20 to 30% too narrow, by our tests.", "With spin–orbit coupling a gap in r²SCAN+rVV10 is usually too narrow, so it needn't be nearer the real one than the gap without."], "structure": {"cell": {"a": 4.588, "b": 7.908, "c": 7.498}, "sites": [["Mg", "2a", 0, 0.1665, 0], ["Cd", "2b", 0.5, 0.3332, 0.4986], ["Te", "2a", 0, 0.1639, 0.6283], ["Te", "2b", 0.5, 0.3293, 0.1211]], "relaxed_in": "r²SCAN+rVV10", "starting_structure": "a calculated one from the Alexandria database", "slab": {"atoms": 24, "thickness_A": 23.7, "surface_cell": {"a": 4.59, "b": 7.5, "gamma": 90.0}}}, "values": {"surface_energy_J_per_m2": 0.42, "ionisation_energy_eV": 5.83, "electron_affinity_eV": 3.76, "ionisation_energy_hse06_eV": 6.06, "electron_affinity_hse06_eV": 3.65, "gap_at_face_eV": 1.97, "filled_surface_states_above_valence_top_eV": 0.1, "tensile_surface_stress_averaged_over_directions_N_per_m": 0.2, "outer_atoms_move_out_from_slab_middle_A": {"Mg": -0.66, "Te": 0.24}}, "ground_state": {"method": "r²SCAN+rVV10", "program": "dft", "energy_above_hull_meV_per_atom": 4, "magnetic_order": "none"}, "notes_on_the_results": {"notes": ["The values leave out spin–orbit coupling, which takes the crystal's gap from 2.07 to 1.82 eV, and can move both band edges.", "Another cut of this face gives 0.35 J/m²."]}, "run_times": {"this_property": ["The learned potential PET-OMat, first guess at the structure, which DFT may not use (8 atoms): 8 s on 4 vCPUs (AMD EPYC).", "The learned potential PET-OMat, screening and relaxations of candidate slabs, 3 runs (at most 128 atoms): from 32 s (1 face) to 3.7 min (13 faces) on 16 vCPUs (AMD EPYC), summing to 5.0 min.", "r²SCAN+rVV10 relaxation in a fixed cell, 8 runs (cell with vacuum): from 12 s (16 atoms, 12 k-points, 5 steps) to 53 s (40 atoms, 6 k-points, 6 steps) on 16 vCPUs (AMD EPYC), summing to 4.0 min.", "r²SCAN+rVV10 single point, 11 runs: from 13 s (8 atoms, 60 k-points) to 56 s (24 atoms, 15 k-points, cell with vacuum) on 4 vCPUs (AMD EPYC), summing to 5.2 min.", "r²SCAN+rVV10 single point, 5 runs (9 k-points, cell with vacuum): from 12 s (24 atoms) to 31 s (40 atoms) on 16 vCPUs (AMD EPYC), summing to 1.9 min.", "r²SCAN+rVV10 single point with band energies, 4 runs (cell with vacuum): from 28 s (24 atoms, 15 k-points, bands at 22 k-points) to 69 s (40 atoms, 9 k-points, bands at 16 k-points) on 16 vCPUs (AMD EPYC), summing to 3.3 min.", "r²SCAN+rVV10 single point with band energies (8 atoms, 45 k-points, bands at 1 k-point): 10 s on 4 vCPUs (AMD EPYC).", "HSE06 single point with band energies (8 atoms, 45 k-points, bands at 2 k-points): 23 s on 16 vCPUs (AMD EPYC).", "HSE06 single point, 4 runs (cell with vacuum): from 1.7 min (16 atoms, 6 k-points) to 9.8 min (24 atoms, 4 k-points) on 16 vCPUs (AMD EPYC), summing to 22 min.", "Together these used 10 vCPU-hours.", "These runs were for 4 cuts of its faces together."]}}